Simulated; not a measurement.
{"formula": "C3H3O3N2Br", "space_group": "P2_1/m", "property": "effective masses", "method": {"name": "r²SCAN+rVV10 without spin–orbit coupling or phonons, as the bare bands' conductivity masses, averaged over each edge's carriers at 300 K", "program": "The DFT code and BoltzTraP2 26.3.1", "known_error": "We have no test on crystals of molecules or on bands as narrow as its electrons', whose masses depend strongly on the functional, and whose real carriers often hop as small polarons."}, "notes": ["A carrier's mass is the harmonic mean over directions.", "The distance to the next band is the least at one k-point, among the states within 0.1 eV of the edge.", "Values are capped at 50 mₑ. A heavier mass is only rough, and the interpolation's noise can make it far too light.", "Coordinates of k are in the reciprocal axes of the conventional cell.", "The remaining notes are on the crystal's structure and ground state.", "In a crystal of molecules, the gap in r²SCAN+rVV10 was typically 35 to 45% narrower than by G₀W₀ in our tests."], "structure": {"cell": {"a": 6.731, "b": 6.112, "c": 6.959, "beta": 106.7}, "sites": [["C", "2e", 0.0471, 0.25, 0.2123], ["C", "2e", 0.5998, 0.25, 0.7608], ["C", "2e", 0.7365, 0.25, 0.9587], ["H", "2e", 0.2109, 0.25, 0.2223], ["H", "4f", 0.0056, 0.1034, 0.2814], ["O", "2e", 0.2348, 0.25, 0.6601], ["O", "2e", 0.4271, 0.25, 0.9903], ["O", "2e", 0.9394, 0.25, 0.9994], ["N", "2e", 0.4079, 0.25, 0.7764], ["N", "2e", 0.6354, 0.25, 0.0938], ["Br", "2e", 0.6554, 0.25, 0.5166]], "relaxed_in": "r²SCAN+rVV10", "starting_structure": "a measured one from the Crystallography Open Database"}, "values": {"electron_mass_mₑ": 6.0, "electron_masses_by_direction_mₑ": {"at 20° from the normal to the bc plane": 5.0, "along b": 5.5, "at 20° from c": 8.6}, "electron_density_of_states_mass_mₑ": 5.6, "effective_density_of_conduction_states_at_300_K_per_cm3": 3.3e+20, "conduction_bottom_at": "zone-boundary point k = (0.5, 0, −0.5)", "distance_to_the_next_conduction_band_eV": 0.07, "hole_mass_mₑ": 3.0, "hole_masses_by_direction_mₑ": {"along c": 1.7, "along b": 2.4, "normal to the bc plane": "over 50"}, "hole_density_of_states_mass_mₑ": 4.3, "effective_density_of_valence_states_at_300_K_per_cm3": 2.2e+20, "valence_top_at": "zone-boundary point k = (0.5, 0, −0.5)", "distance_to_the_next_valence_band_eV": 0.38}, "ground_state": {"method": "r²SCAN+rVV10", "program": "dft", "energy_above_hull_meV_per_atom": 672, "magnetic_order": "none"}, "notes_on_the_results": {"notes": ["Holes, whose edge lies at the zone-boundary point k = (0.5, 0, −0.5): 1.70 mₑ along c, 2.43 along b and 66 normal to the bc plane, with a harmonic mean of 2.96. Their density-of-states mass, with all bands and valleys, is 4.29 mₑ. At the edge's own wavevector, the next band lies 0.56 eV lower. Among the states within 0.1 eV of the edge, that vertical distance falls to about 0.38 eV.", "The remaining notes are on the crystal's structure and ground state.", "Its volume ends 5% smaller than in the measured structure from which it began. The calculation leaves out thermal and zero-point expansion.", "The crystal's relaxation began in space group P2_1 with 24 atoms in the primitive cell, and ended within 0.03 Å of the higher symmetry of space group P2_1/m."]}, "run_times": {"this_property": ["r²SCAN+rVV10 single point with band energies, 5 runs (24 atoms, 36 k-points): from 10 s (bands at 79 k-points) to 22 s (bands at 320 k-points) on 16 vCPUs, summing to 83 s.", "BoltzTraP2, band interpolation and Boltzmann transport (24 atoms, 4 bands, 399 irreducible k-points): 5 s on 4 vCPUs (AMD EPYC).", "Together these used 22 vCPU-minutes."]}}